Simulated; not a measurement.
{"formula": "Sr2Ca2Bi2S", "space_group": "I4/mmm", "property": "spin–orbit splittings at the band edges", "method": {"name": "r²SCAN with spin–orbit coupling", "program": "dft", "known_error": "In our tests on 11 semiconductors with no atom heavier than tellurium, r²SCAN's split-off energies were typically 5% under the measured ones (in Carrier and Wei, arXiv:cond-mat/0403409), while its gaps are usually too narrow, and its spin splittings have had only one test against measurement (Sakano et al., arXiv:1205.3005)."}, "notes": ["The bands, and so the gap, were made self-consistent with spin–orbit coupling, with no atom moved.", "The crystal has an inversion, which with time reversal keeps every level twofold, so no band's spins are split.", "Coordinates of k are in the reciprocal axes of the conventional cell.", "The remaining notes are on the crystal's structure and ground state.", "Without spin–orbit coupling, the gap in r²SCAN+rVV10 of a compound of Pb, Bi or Po can be far wider than the real one, as it is in PbTe and Bi₂Te₃.", "With spin–orbit coupling a gap in r²SCAN+rVV10 is usually too narrow, so it needn't be nearer the real one than the gap without."], "structure": {"cell": {"a": 5.201, "c": 17.346}, "sites": [["Sr", "4e", 0, 0, 0.1738], ["Ca", "4c", 0, 0.5, 0], ["Bi", "4e", 0, 0, 0.3684], ["S", "2a", 0, 0, 0]], "relaxed_in": "r²SCAN+rVV10", "starting_structure": "a calculated one from the Alexandria database"}, "values": {"r²SCAN_gap_without_the_coupling_eV": 1.1, "r²SCAN_gap_with_the_coupling_eV": 0.65, "valence_top_at": "Γ", "conduction_bottom_at": "zone-boundary point k = (0, 0, 1)", "valence_spin_splitting_meV": 0, "valence_spin_splitting_coefficient_α_eV_Å": 0, "conduction_spin_splitting_meV": 0, "conduction_spin_splitting_coefficient_α_eV_Å": 0}, "ground_state": {"method": "r²SCAN+rVV10", "program": "dft", "energy_above_hull_meV_per_atom": 0, "magnetic_order": "none"}, "notes_on_the_results": {"notes": ["Without the coupling, the valence edge at Γ has three levels within 143 meV. With it, the second pair of levels there lies 111 meV lower than the first, and the third 888 meV lower. The closest fit to one threefold level has a split-off energy of 825 meV. That doesn't count as a value, since without the coupling another level lies 737 meV lower, and the coupling here may be strong enough to mingle the two.", "Without the coupling, the conduction edge isn't a threefold level that lies clear of the other bands, so it gets no split-off energy."]}, "run_times": {"this_property": ["r²SCAN single point, 2 runs (7 atoms): 6 s (36 k-points) and 9 s (147 k-points) on 4 vCPUs (AMD EPYC).", "r²SCAN single point with band energies, 2 runs (7 atoms, 36 k-points): 6 s (bands at 12 k-points) and 15 s (bands at 50 k-points) on 4 vCPUs (AMD EPYC).", "r²SCAN+SOC single point with band energies (7 atoms, 36 k-points, with a search for the band edges over many further k-points): 10 s on 16 vCPUs (AMD EPYC).", "Together these used 5.1 vCPU-minutes."]}}